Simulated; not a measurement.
{"formula": "NdCo2In", "space_group": "Pmma", "property": "plasma frequency and Fermi velocity", "method": {"name": "r²SCAN", "program": "Our DFT code and BoltzTraP2 26.3.1", "known_error": "In our tests on 28 metals, its plasma frequencies missed the measured ones by 13% in the median and were mostly too high, most of all in the magnets Fe and FeSn, at 1.7 and 2.6 times the measured."}, "notes": ["BoltzTraP2 interpolated the bands from 1488 irreducible k-points. The sums over the Fermi surface are at 300 K, without spin–orbit coupling. The plasma frequency is Drude's, unscreened. All electrons are taken to have one mean free path λ, which isn't calculated. Correlations that make electrons heavier are left out.", "These are the figures of the magnetic order that is given, and can change much with that order.", "The remaining notes are on the crystal's structure and ground state.", "Nd is calculated as trivalent, with its 4f electrons held in the core, so their moment and levels are left out. Its PAW file is pslibrary's, regenerated with an added f projector that was set by agreement with VASP.", "r²SCAN puts the magnetic metals Cr, Fe and Co too low in energy beside many of their compounds, so one that has been made can seem unstable, most of all where that element is among its competing phases.", "r²SCAN can give a metal moments that are too large, or that the real one lacks, and can choose the wrong order."], "caution": "The crystal's structure or ground state is in some doubt; see the notes after the results.", "values": {"plasma_frequency_eV": 2.85, "rms_fermi_velocity_1e5_m_per_s": 3.24, "resistivity_times_mean_free_path_1e-16_ohm_m2": 23.1, "lowest_plasma_frequency_eV": 2.36, "highest_plasma_frequency_eV": 3.61, "resistivity_times_mean_free_path_along_best_axis_1e-16_ohm_m2": 15.7, "resistivity_times_mean_free_path_along_worst_axis_1e-16_ohm_m2": 30.6, "spin_polarisation_of_current_percent": 44}, "structure": {"cell": {"a": 5.136, "b": 4.026, "c": 7.486}, "sites": [["Nd", "2e", 0.25, 0, 0.2993], ["Co", "2b", 0, 0.5, 0], ["Co", "2e", 0.25, 0, 0.9281], ["In", "2f", 0.25, 0.5, 0.6666]], "relaxed_in": "r²SCAN", "starting_structure": "a calculated one from the Materials Project"}, "ground_state": {"method": "r²SCAN", "program": "our DFT code", "energy_above_hull_meV_per_atom": 72, "magnetic_order_without_4f_moments": "ferromagnetic", "kind_of_order_is_decided_in_this_method": false}, "notes_on_the_results": {"notes": ["The plasma frequency is 3.61 eV along b, 2.40 along c and 2.36 along a, with a root mean square of 2.85.", "The resistivity times λ is 15.7 × 10⁻¹⁶ Ω m² along b, 29.8 along c and 30.6 along a, with a harmonic mean of 23.1.", "The mean plasma frequency is 2.42 eV for the majority spin and 1.51 eV for the minority spin, which add in squares. In these sums the two spins have 0.25 and 0.33 states per eV and atom, with root-mean-square velocities of 4.17 and 2.28 × 10⁵ m/s. With one relaxation time, the current's spin polarisation is 44%, in favour of the majority spin.", "The remaining notes are on the crystal's structure and ground state.", "The magnetic order is undecided, since the lowest states are too close to rank with confidence."]}, "run_times": {"this_property": ["Our DFT code, r²SCAN single point with band energies, 9 runs (8 atoms, 560 k-points, spin-polarised): from 23 s (bands at 96 k-points) to 44 s (bands at 560 k-points) on 16 vCPUs (AMD EPYC), summing to 5.2 min.", "BoltzTraP2, band interpolation and Boltzmann transport, 4 runs (8 atoms): from 7 s (13 bands, 560 irreducible k-points) to 13 s (12 bands, 1,488 irreducible k-points) on 4 vCPUs (AMD EPYC), summing to 36 s.", "Together these used 86 vCPU-minutes."]}}